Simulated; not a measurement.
{"formula": "BaLa3S4", "space_group": "P6_3/mmc", "property": "orbital make-up of the electronic states", "method": {"name": "r²SCAN+rVV10, with Löwdin's projections of the states", "program": "our DFT code", "known_error": "In our tests on 61 crystals, our DFT code and VASP agreed within 0.05 eV on a centre and 1 point on a share nine times in ten, but another choice of orbitals often changes a share by 10 to 60% of itself, and typically moves a centre by 0.1 eV, or by 0.3 for an early metal's d and 0.7 for a metal's p."}, "notes": ["Our DFT code projects the states on free atoms' orbitals, made orthogonal by Löwdin's method, and our own script averages over energy, so counts and shares are approximate.", "A shell's centre is the mean energy of the middle 80% of its filled states, over all its element's atoms, and its marks are the means around their 10% and 90% points. Its count includes its share of the bonds, so a formally empty shell has one too.", "Energies are from the Fermi level, and states are counted down to −12 eV, or −17 for Ba 5p, La 5d and S 3p. A shell may have gaps between its marks, so its centre is a mean and needn't be a level. Weight in a distant band can pull a mark far out, and the centre too.", "Densities of states are of both spins, and are converged to about 5%, except beside narrow peaks and in dips. Those at the Fermi level are averaged over about 0.1 eV, so beside a steep edge they take in its tail.", "The rest of the states lies in shells that aren't named, such as most elements' outer s, or in no orbital, as between the atoms. Most metals' empty p shells aren't projected on, so their neighbours' counts and shares take in part of that weight.", "The empty d shell of Ba is projected on for the shares, and not for the counts.", "The d shells of Ba and La are wide enough to take in part of the neighbours' states, so their weight in the filled states and at the Fermi level can be too high.", "The f shell of La is empty in the free atom, so its count is mixed in from other states, and its weight in the filled states and at the Fermi level depends much on the projection.", "These states are calculated without spin–orbit coupling, which would split Ba 5p."], "structure": {"cell": {"a": 4.194, "c": 28.05}, "sites": [["Ba", "2c", "1/3", "2/3", 0.25], ["La", "2a", 0, 0, 0], ["La", "4f", "1/3", "2/3", 0.6184], ["S", "4e", 0, 0, 0.1786], ["S", "4f", "1/3", "2/3", 0.0597]], "relaxed_in": "r²SCAN+rVV10", "starting_structure": "a calculated one from the Alexandria database"}, "values": {"filled_shells": {"Ba 5p": {"electrons_per_atom": 6.0, "centre_eV": -14.31, "lower_mark_eV": -15.2, "upper_mark_eV": -13.0}, "La 5d": {"electrons_per_atom": 2.1, "centre_eV": null, "lower_mark_eV": null, "upper_mark_eV": -0.3}, "La 4f": {"electrons_per_atom": 0.2, "centre_eV": -2.61, "lower_mark_eV": -4.8, "upper_mark_eV": -0.1}, "S 3p": {"electrons_per_atom": 4.7, "centre_eV": -4.4, "lower_mark_eV": -5.3, "upper_mark_eV": -3.7}}, "states_at_the_fermi_level_per_eV_per_atom": 0.48, "mean_states_per_eV_per_atom_in_ranges_from_the_fermi_level": {"−1.5 to 0 eV": 0.25, "−0.3 to 0 eV": 0.44, "0 to 0.3 eV": 0.48, "0 to 1.5 eV": 0.8}, "shares_at_the_fermi_level_percent": {"La 5d": 62, "La 4f": 14, "Ba 5d": 12, "S 3p": 6, "the rest": 6}, "states_at_the_fermi_level_per_eV_per_atom_of_its_element": {"Ba 5d": 0.44, "La 5d": 0.8, "La 4f": 0.18, "S 3p": 0.056}}, "ground_state": {"method": "r²SCAN+rVV10", "program": "our DFT code", "energy_above_hull_meV_per_atom": 26, "magnetic_order": "none"}, "notes_on_the_results": {"notes": ["Part of La 5d lies far down, among the s bands, which pull its lower mark down to −10.1 eV, and can pull its centre too, which comes out at −3.52 eV, so neither is given as a value.", "Within 1.5 eV of the Fermi level the density of states, per eV and atom and averaged over about 0.1 eV, is highest (2.34) at the upper end of that range. Within 1.5 eV of the Fermi level it is lowest (0.064) at the lower end of that range."]}, "run_times": {"this_property": ["Our DFT code, r²SCAN+rVV10 single point with density of states, 2 runs (16 atoms, 300 k-points, 972-point k-mesh for the density of states): 34 to 38 s each on 16 vCPUs (AMD EPYC).", "Of these, the runs added for the analysis of the shells (methods run: r²SCAN+rVV10) used 10 vCPU-minutes.", "Of these, the runs added for the analysis of the Fermi level (methods run: r²SCAN+rVV10) used 9.1 vCPU-minutes.", "A calculation may also rest on runs that weren't added for it."]}}